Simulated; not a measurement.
{"material": "amorphous SiO₂/largely crystalline HfO₂ with an oxide layer of 50% Gd and 50% Zr", "family": "dipole layers between amorphous silica and largely crystalline hafnia", "design": {"dopant": "Gd", "codopant": "Zr", "share": 50}, "added_cations_1e14_per_cm2": {"Gd": 3.63, "Zr": 3.63}, "method": "Learned potentials made this structure. NEP89 quenched the two films, and PET-MAD relaxed them, and then, with every mass set to 25 u, melted the middle of the stack at 5000 K, held it at 3200 K for 4.5 ps, cooled it to 1400 K in 9 ps and then to 100 K, and relaxed it. r²SCAN in VASP at 420 eV (PAW, Γ point, dipole correction) then relaxed it for up to 12 steps, towards 0.12 eV/Å. Atoms tagged 0 stayed where the potentials put them, and those tagged 2 moved as one body. A threshold shift is the vacuum step of a blank, which is the same stack with a layer of HfO₂, less this stack's. The learned potential is poor for open 4f shells, so it melted Y in place of Gd, and only the DFT relaxation tells the two apart. There Gd is trivalent, with its 4f electrons held in the core, so their levels are left out of the gap. Our DFT code has no PAW file of Eu, Gd or Yb with 4f in the core, so VASP calculated these cells. The undoped ones are our DFT code's.", "check_against_measurements": "This method missed its check: for six elements, differences between mean shifts were 0.32 V off, where 0.25 was allowed and predicting no change gives 0.44. That supports a large change's direction, and not its size. The other quantities are unchecked. Measured with Gd alone, in other stacks: about −0.35 V from a cap of unknown dose, though +0.11 V without the gate's silicon overlayer (Caraveo-Frescas et al., Applied Physics Letters, 2012). No measured shift was compared for Zr.", "limits": "There is no silicon channel, gate metal or fixed charge, and the layer was put at the interface by hand. The potentials have no explicit long-range electrostatics. PET-MAD's energies favour large dipoles more than r²SCAN's do, so it probably exaggerates differences between layers. The slab's free faces can set its gap. The melt's height is fixed by an assumed volume for each oxide, which the added thickness mostly repeats.", "note": "This is one small glass. Its step scatters from glass to glass by 0.6 to 1.2 V, depending on the layer, so only the mean of many is a prediction. A state's shares are of its weight inside VASP's PAW spheres, and another division would give other shares.", "zero_of_the_shifts": "The blank only adds HfO₂ to HfO₂, which should shift nothing, yet its vacuum step lies 0.26 ± 0.05 V from that of the stack with no layer, for an unknown cause. So the zero of these shifts is unsure by about that much, and those from the blank were mostly more negative than the measured ones. This layer's mean shift is negative from the blank and positive from the stack with no layer, so the calculation doesn't show which way it moves a threshold.", "threshold_shift_of_all_cells_V": {"mean": -0.202, "standard_error": 0.063, "cells": 128, "mean_from_the_stack_with_no_layer": 0.063}, "r2SCAN": {"vacuum_step_hafnia_less_silica_eV": -1.963, "slab_gap_eV": 4.188, "highest_filled_state_shares": {"O": 0.96, "Si": 0.01, "Hf": 0.0, "Gd": 0.02, "Zr": 0.01}, "lowest_empty_state_shares": {"O": 0.14, "Si": 0.0, "Hf": 0.85, "Gd": 0.0, "Zr": 0.01}, "threshold_shift_V": 0.318, "largest_force_left_eV_per_angstrom": 0.178, "dopants": {"Gd": {"effective_coordination_number": 5.41, "oxygen_bond_angstrom": 2.286, "share_of_its_oxygens_on_Si": 0.25, "share_of_its_oxygens_on_Hf": 0.7}, "Zr": {"effective_coordination_number": 5.19, "oxygen_bond_angstrom": 2.075, "share_of_its_oxygens_on_Si": 0.3, "share_of_its_oxygens_on_Hf": 0.65}}, "Si_O_Si_bridges": 43, "oxygens_on_one_Si": 10, "O_O_bonds": 0}, "structure_from_the_learned_potentials": {"cell_angstrom": [10.5, 10.5, 29.0], "elements": "O O O O O O Si Si Si O O O Si O Si Si Si Si O O O O O Si O O O Si O O Si O O O Si O O O Si O O Si O O O O O Si Si O Si O O O O O Si O O Si O Si O Si Si Si O O Si O O O O Hf Hf O Hf Hf O O Hf O O O Hf O O O O O O O Hf O Hf O O O O O Hf Hf O O O Hf Hf Hf O Hf O Hf O O O Hf O Hf O O O O O Hf O O O O O Hf O O Hf O Hf O O O Hf O O Hf Hf O O O Gd O O O Gd O O O Zr Gd O Gd O O Zr O O Zr Zr O", "tags": "1100110000001101000110000111010110110110110000010000101110000101010101111222211212222121212221212122212221121111211212122121111222121111111122121111111111111111111111", "positions_angstrom": [[10.481, 5.538, 12.529], [3.617, 6.209, 11.078], [2.245, 6.961, 5.863], [9.739, 0.756, 5.076], [0.413, 1.221, 10.792], [4.34, 8.597, 12.053], [4.377, 3.445, 6.644], [8.325, 4.834, 6.424], [2.793, 5.748, 6.791], [3.972, 4.904, 6.012], [1.731, 2.239, 8.714], [9.006, 8.667, 5.404], [3.657, 9.399, 10.799], [2.155, 9.726, 11.225], [6.05, 4.673, 8.652], [6.774, 0.442, 11.748], [5.438, 9.182, 6.48], [8.047, 7.608, 6.201], [8.058, 1.578, 6.847], [2.578, 2.334, 11.576], [3.74, 8.272, 9.668], [2.16, 9.079, 7.613], [0.265, 2.458, 6.653], [9.608, 6.411, 8.435], [4.755, 3.789, 8.204], [6.824, 3.961, 9.861], [1.438, 2.803, 13.954], [0.59, 10.13, 11.046], [3.973, 8.956, 5.805], [8.77, 3.966, 11.554], [6.451, 1.424, 6.724], [7.14, 1.995, 11.529], [4.724, 10.083, 15.107], [10.213, 9.863, 7.283], [10.043, 4.859, 11.129], [0.693, 3.885, 10.499], [1.187, 9.284, 5.206], [5.541, 6.104, 9.262], [5.196, 0.768, 14.113], [9.506, 5.06, 7.537], [9.59, 5.957, 9.993], [2.579, 1.931, 13.192], [5.422, 9.258, 8.123], [1.712, 4.614, 7.263], [3.032, 2.526, 6.53], [6.487, 8.022, 6.074], [5.645, 2.652, 6.012], [4.058, 6.713, 9.542], [9.346, 2.083, 5.987], [3.34, 6.514, 8.103], [2.411, 8.58, 6.077], [6.914, 4.845, 7.271], [7.761, 10.093, 12.632], [8.411, 7.38, 7.81], [0.197, 9.381, 9.694], [6.712, 10.232, 10.279], [1.415, 2.438, 10.368], [0.404, 7.352, 8.206], [8.251, 6.157, 5.487], [1.647, 2.975, 7.285], [6.047, 0.08, 5.921], [3.654, 7.151, 12.437], [5.942, 1.275, 8.257], [7.207, 3.59, 11.401], [10.173, 9.781, 5.662], [5.593, 10.491, 9.153], [8.738, 3.546, 5.503], [4.245, 0.203, 10.04], [0.667, 8.96, 8.227], [6.366, 4.352, 12.56], [10.431, 9.55, 12.398], [4.046, 2.068, 14.098], [5.837, 3.86, 15.489], [2.067, 4.489, 22.392], [9.064, 4.483, 22.398], [0.315, 0.348, 22.1], [0.32, 7.073, 23.493], [5.563, 5.84, 18.107], [8.572, 1.658, 19.5], [7.318, 5.598, 22.113], [7.189, 8.289, 19.766], [7.318, 0.349, 22.107], [5.57, 5.929, 23.924], [0.3, 3.07, 21.909], [3.816, 1.82, 23.493], [7.422, 4.044, 17.896], [2.065, 0.68, 23.91], [5.61, 4.398, 20.225], [5.564, 3.117, 23.877], [3.885, 6.972, 17.929], [2.075, 8.373, 23.856], [3.834, 8.322, 21.904], [0.312, 1.821, 23.492], [10.33, 6.881, 18.545], [3.825, 7.075, 23.492], [9.761, 5.989, 16.288], [9.071, 8.37, 23.87], [10.491, 0.304, 14.767], [2.071, 5.933, 23.916], [2.059, 3.12, 23.859], [5.571, 9.735, 22.388], [10.498, 7.919, 16.611], [9.067, 0.675, 23.918], [3.82, 0.349, 22.098], [5.575, 8.371, 23.868], [7.278, 3.105, 19.789], [9.174, 0.078, 18.264], [5.57, 4.484, 22.401], [1.882, 8.694, 15.937], [3.966, 3.196, 19.759], [2.163, 9.555, 20.162], [5.437, 0.39, 18.663], [5.562, 0.674, 23.916], [7.189, 9.838, 18.409], [4.279, 4.203, 17.996], [7.314, 1.821, 23.5], [5.5, 9.527, 20.282], [9.066, 9.734, 22.391], [2.152, 6.977, 20.073], [9.073, 5.927, 23.922], [3.824, 3.07, 21.911], [10.474, 3.83, 17.97], [3.822, 5.597, 22.108], [9.138, 5.309, 18.122], [7.801, 6.334, 14.046], [5.515, 7.047, 19.834], [0.455, 1.136, 18.926], [9.058, 3.118, 23.876], [7.312, 3.068, 21.915], [2.069, 9.739, 22.384], [3.628, 1.621, 18.517], [0.317, 5.596, 22.107], [3.758, 8.07, 19.702], [9.094, 9.196, 20.14], [0.608, 8.161, 19.886], [2.053, 3.738, 20.178], [2.369, 0.356, 13.466], [4.051, 9.501, 18.019], [9.554, 5.625, 14.282], [5.664, 1.854, 20.012], [0.314, 8.32, 21.907], [7.323, 7.075, 23.499], [0.221, 2.12, 15.441], [7.324, 8.319, 21.91], [6.661, 1.33, 14.644], [9.023, 4.32, 20.178], [4.035, 2.698, 16.446], [8.971, 9.147, 16.576], [5.952, 1.697, 17.191], [1.904, 1.842, 16.463], [4.149, 8.143, 16.056], [0.402, 9.288, 18.149], [5.737, 6.517, 16.191], [9.011, 1.467, 16.711], [7.399, 2.602, 16.025], [2.099, 0.145, 17.882], [2.249, 7.528, 13.134], [8.765, 9.559, 14.316], [4.497, 6.549, 13.694], [10.227, 7.817, 14.528], [1.393, 9.183, 13.825], [7.577, 6.687, 18.556], [5.327, 0.459, 12.535], [6.048, 5.431, 14.256], [0.199, 2.916, 19.683], [9.162, 3.628, 14.998]]}, "structure_after_r2SCAN": {"cell_angstrom": [10.5, 10.5, 29.0], "elements": "O O O O O O Si Si Si O O O Si O Si Si Si Si O O O O O Si O O O Si O O Si O O O Si O O O Si O O Si O O O O O Si Si O Si O O O O O Si O O Si O Si O Si Si Si O O Si O O O O Hf Hf O Hf Hf O O Hf O O O Hf O O O O O O O Hf O Hf O O O O O Hf Hf O O O Hf Hf Hf O Hf O Hf O O O Hf O Hf O O O O O Hf O O O O O Hf O O Hf O Hf O O O Hf O O Hf Hf O O O Gd O O O Gd O O O Zr Gd O Gd O O Zr O O Zr Zr O", "tags": "1100110000001101000110000111010110110110110000010000101110000101010101111222211212222121212221212122212221121111211212122121111222121111111122121111111111111111111111", "positions_angstrom": [[10.707, 5.631, 12.382], [3.686, 6.224, 11.075], [2.245, 6.961, 5.863], [9.739, 0.756, 5.076], [0.503, 1.332, 10.805], [4.385, 8.654, 12.042], [4.377, 3.445, 6.644], [8.325, 4.834, 6.424], [2.793, 5.748, 6.791], [3.972, 4.904, 6.012], [1.731, 2.239, 8.714], [9.006, 8.667, 5.404], [3.682, 9.423, 10.781], [2.179, 9.74, 11.258], [6.05, 4.673, 8.652], [6.932, 0.418, 11.661], [5.438, 9.182, 6.48], [8.047, 7.608, 6.201], [8.058, 1.578, 6.847], [2.742, 2.468, 11.412], [3.722, 8.278, 9.67], [2.16, 9.079, 7.613], [0.265, 2.458, 6.653], [9.608, 6.411, 8.435], [4.755, 3.789, 8.204], [6.895, 3.932, 9.796], [1.648, 2.974, 13.761], [0.64, 10.244, 11.007], [3.973, 8.956, 5.805], [8.888, 4.012, 11.527], [6.451, 1.424, 6.724], [7.398, 1.952, 11.427], [4.901, 10.463, 15.077], [10.213, 9.863, 7.283], [10.137, 4.913, 11.061], [0.771, 3.971, 10.388], [1.187, 9.284, 5.206], [5.559, 6.108, 9.257], [5.413, 1.008, 13.95], [9.506, 5.06, 7.537], [9.574, 6.003, 9.986], [2.807, 2.104, 13.028], [5.422, 9.258, 8.123], [1.712, 4.614, 7.263], [3.032, 2.526, 6.53], [6.487, 8.022, 6.074], [5.645, 2.652, 6.012], [4.078, 6.724, 9.527], [9.346, 2.083, 5.987], [3.34, 6.514, 8.103], [2.411, 8.58, 6.077], [6.914, 4.845, 7.271], [7.821, 10.008, 12.581], [8.411, 7.38, 7.81], [0.239, 9.447, 9.691], [6.777, 10.197, 10.212], [1.497, 2.53, 10.321], [0.404, 7.352, 8.206], [8.251, 6.157, 5.487], [1.647, 2.975, 7.285], [6.047, 0.08, 5.921], [3.71, 7.184, 12.412], [5.942, 1.275, 8.257], [7.349, 3.56, 11.312], [10.173, 9.781, 5.662], [5.619, 10.488, 9.14], [8.738, 3.546, 5.503], [4.274, 0.215, 10.03], [0.667, 8.96, 8.227], [6.457, 4.331, 12.425], [10.501, 9.785, 12.408], [4.296, 2.325, 13.845], [6.154, 4.061, 15.289], [2.452, 4.715, 22.064], [9.45, 4.709, 22.07], [0.701, 0.574, 21.773], [0.706, 7.298, 23.166], [5.956, 6.028, 17.86], [8.98, 1.874, 19.227], [7.704, 5.824, 21.786], [7.556, 8.504, 19.464], [7.704, 0.575, 21.78], [5.955, 6.155, 23.597], [0.685, 3.295, 21.582], [4.202, 2.046, 23.165], [7.763, 4.265, 17.636], [2.451, 0.906, 23.583], [6.002, 4.599, 19.927], [5.949, 3.343, 23.55], [4.266, 7.135, 17.66], [2.461, 8.598, 23.529], [4.22, 8.548, 21.577], [0.697, 2.047, 23.165], [10.678, 7.037, 18.331], [4.21, 7.3, 23.165], [10.087, 6.161, 16.082], [9.456, 8.596, 23.543], [10.922, 0.506, 14.749], [2.456, 6.159, 23.589], [2.444, 3.345, 23.532], [5.956, 9.96, 22.061], [10.801, 8.072, 16.406], [9.452, 0.9, 23.59], [4.205, 0.575, 21.771], [5.96, 8.597, 23.54], [7.639, 3.278, 19.492], [9.54, 0.247, 18.019], [5.955, 4.71, 22.073], [2.184, 8.834, 15.707], [4.341, 3.38, 19.46], [2.541, 9.754, 19.864], [5.78, 0.586, 18.394], [5.947, 0.9, 23.588], [7.54, 10.071, 18.166], [4.658, 4.407, 17.752], [7.7, 2.046, 23.172], [5.871, 9.734, 19.994], [9.451, 9.96, 22.063], [2.538, 7.182, 19.755], [9.459, 6.153, 23.594], [4.21, 3.296, 21.584], [10.75, 3.933, 17.603], [4.208, 5.822, 21.78], [9.482, 5.491, 17.892], [8.036, 6.411, 13.745], [5.899, 7.269, 19.541], [0.818, 1.306, 18.558], [9.443, 3.344, 23.548], [7.698, 3.293, 21.587], [2.454, 9.964, 22.057], [3.994, 1.792, 18.254], [0.702, 5.821, 21.78], [4.14, 8.278, 19.406], [9.467, 9.42, 19.84], [1.002, 8.359, 19.594], [2.425, 3.919, 19.849], [2.657, 0.527, 13.328], [4.438, 9.656, 17.76], [9.806, 5.865, 14.099], [6.039, 2.051, 19.743], [0.7, 8.546, 21.58], [7.708, 7.3, 23.172], [0.532, 2.392, 15.331], [7.71, 8.545, 21.582], [6.909, 1.554, 14.415], [9.41, 4.519, 19.867], [4.392, 2.891, 16.197], [9.261, 9.275, 16.465], [6.365, 1.925, 17.01], [2.25, 2.157, 16.252], [4.5, 8.28, 15.789], [0.77, 9.452, 17.878], [6.142, 6.699, 15.951], [9.272, 1.592, 16.426], [7.739, 2.837, 15.784], [2.475, 0.294, 17.454], [2.306, 7.558, 13.086], [9.011, 9.931, 14.281], [4.615, 6.649, 13.658], [10.41, 8.041, 14.383], [1.622, 9.37, 13.662], [7.957, 6.885, 18.292], [5.478, 0.545, 12.415], [6.283, 5.572, 14.018], [0.571, 3.078, 19.35], [9.456, 3.847, 14.822]]}, "run_times": ["melt and quench of 2 cells with the learned potential PET-MAD, 64 runs (166 atoms): 2,068 to 4,930 s each on 4 vCPUs (AMD EPYC, Intel Xeon).", "r²SCAN relaxation in VASP, 128 runs (166 atoms): 1,004 to 11,550 s each on 16 vCPUs (AMD EPYC, Intel Xeon).", "HSE06 single point in VASP, 4 runs (166 atoms): 1,607 to 2,056 s each on 16 vCPUs (AMD EPYC, Intel Xeon)."]}